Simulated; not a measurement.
{"formula": "AsIF3", "space_group": "Pc", "property": "plasma frequency and Fermi velocity", "method": {"name": "r²SCAN+rVV10", "program": "The DFT code and BoltzTraP2 26.3.1", "known_error": "In our tests on 28 metals, its plasma frequencies missed the measured ones by 13% in the median and were mostly too high, most of all in the magnets Fe and FeSn, at 1.7 and 2.6 times the measured."}, "notes": ["BoltzTraP2 interpolated the bands from 16142 irreducible k-points. The sums over the Fermi surface are at 300 K, without spin–orbit coupling. The plasma frequency is Drude's, unscreened. All electrons are taken to have one mean free path λ, which isn't calculated. Correlations that make electrons heavier are left out."], "caution": "Some of these results are doubtful; see the notes after them.", "structure": {"cell": {"a": 4.672, "b": 10.008, "c": 5.803, "beta": 128.65}, "sites": [["As", "2a", 0, 0.161, 0], ["I", "2a", 0.0054, 0.5242, -0.0177], ["F", "2a", 0.3483, 0.1911, -0.0241], ["F", "2a", 0.6498, 0.1924, 0.6265], ["F", "2a", 0.9978, -0.0099, 0.95]], "relaxed_in": "r²SCAN+rVV10", "starting_structure": "a calculated one from the Alexandria database"}, "values": {"plasma_frequency_eV": 3.62, "rms_fermi_velocity_1e5_m_per_s": 10.5, "resistivity_times_mean_free_path_1e-16_ohm_m2": 42.6, "lowest_plasma_frequency_eV": null, "highest_plasma_frequency_eV": 5.73, "resistivity_times_mean_free_path_along_best_axis_1e-16_ohm_m2": 19.6, "resistivity_times_mean_free_path_along_worst_axis_1e-16_ohm_m2": null}, "ground_state": {"method": "r²SCAN+rVV10", "program": "dft", "energy_above_hull_meV_per_atom": 45, "magnetic_order": "none"}, "notes_on_the_results": {"notes": ["The plasma frequency is 5.73 eV along c, 2.56 normal to the bc plane and 0.02 along b, with a root mean square of 3.62. On their own k-mesh, these sums have 0.097 states per eV and atom at the Fermi level.", "The resistivity times λ is 19.6 × 10⁻¹⁶ Ω m² along c, 51.7 normal to the bc plane and over 100000 along b, with a harmonic mean of 42.6. A product of over 999 isn't given as a value, since it is only rough, and the k-mesh's noise can make it far too low.", "The figures for the poorest direction aren't settled, since a plasma frequency differs by 0.13 eV between the two densest k-meshes that were used.", "The remaining notes are on the crystal's structure and ground state.", "The crystal's relaxation moved far from the starting structure.", "The crystal's structure is within 0.1 Å of space group Aem2.", "In our runs, under 1% of the halogen-rich crystals that began from a measured structure were metals without moments. So the real crystal may distort, split its valences or take moments, and have a gap, though HSE06 seldom opened one in such a metal's own structure."]}, "run_times": {"this_property": ["r²SCAN+rVV10 single point with band energies, 21 runs (10 atoms, 210 k-points): from 19 s (bands at 124 k-points) to 1.7 min (bands at 2,018 k-points) on 16 vCPUs, summing to 21 min.", "BoltzTraP2, band interpolation and Boltzmann transport, 4 runs (10 atoms, 2 bands): from 4 s (124 irreducible k-points) to 20 s (2,168 irreducible k-points) on 4 vCPUs (Intel Xeon), summing to 34 s.", "BoltzTraP2, band interpolation and Boltzmann transport, 2 runs (10 atoms, 2 bands): 2.3 min (5,856 irreducible k-points) and 14 min (16,142 irreducible k-points) on 32 vCPUs.", "Together these used 14 vCPU-hours."]}}